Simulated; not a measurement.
{"formula": "C15H13F2NO4", "space_group": "P-1", "property": "band gap", "method": {"name": "HSE06, without phonons or spin–orbit coupling, but for the values that name the coupling", "program": "dft", "known_error": ""}, "notes": ["HSE06's band edges were sought on its k-mesh, at points where the ground state's bands lie at or near their edges, and where its own levels pointed to a narrower gap. So a place that symmetry doesn't fix is usually taken from those bands, and is only rough.", "Coordinates of k are in the reciprocal axes of the conventional cell."], "structure": {"cell": {"a": 5.59, "b": 6.916, "c": 16.84, "alpha": 80.51, "beta": 88.15, "gamma": 81.95}, "sites": [["C", "2i", 0.0034, 0.2487, 0.0208], ["C", "2i", 0.0546, 0.2607, 0.8017], ["C", "2i", 0.0747, 0.7089, 0.0627], ["C", "2i", 0.092, 0.7535, 0.8385], ["C", "2i", 0.1402, 0.1522, 0.1814], ["C", "2i", 0.1613, 0.7047, 0.9184], ["C", "2i", 0.1694, 0.007, 0.5906], ["C", "2i", 0.1886, 0.6607, 0.2212], ["C", "2i", 0.238, 0.158, 0.0409], ["C", "2i", 0.2315, 0.4376, 0.3534], ["C", "2i", 0.2574, 0.6404, 0.3074], ["C", "2i", 0.2593, 0.4189, 0.4453], ["C", "2i", 0.3053, 0.1089, 0.121], ["C", "2i", 0.3083, 0.1786, 0.5652], ["C", "2i", 0.3472, 0.6096, 0.1625], ["H", "2i", -0.0208, 0.0478, 0.5748], ["H", "2i", 0.1433, 0.749, 0.337], ["H", "2i", 0.1925, 0.1129, 0.2439], ["H", "2i", 0.184, 0.963, 0.6557], ["H", "2i", 0.2193, 0.7221, 0.7908], ["H", "2i", 0.2419, 0.88, 0.5624], ["H", "2i", 0.2375, 0.3089, 0.5916], ["H", "2i", 0.3412, 0.6315, 0.9352], ["H", "2i", 0.3662, 0.1282, -0.0065], ["H", "2i", 0.4453, 0.6638, 0.3118], ["H", "2i", 0.4853, 0.0349, 0.1371], ["H", "2i", 0.5003, 0.1393, 0.5787], ["H", "2i", 0.5328, 0.5508, 0.1781], ["O", "2i", 0.0988, 0.2377, 0.8844], ["O", "2i", 0.2239, 0.2106, 0.7595], ["O", "2i", 0.2424, 0.5617, 0.4789], ["O", "2i", 0.2936, 0.2306, 0.4777], ["N", "2i", 0.2932, 0.6317, 0.0833], ["F", "2i", 0.008, 0.3881, 0.3406], ["F", "2i", 0.3959, 0.2984, 0.3249]], "relaxed_in": "r²SCAN+rVV10", "starting_structure": "a measured one from the Crystallography Open Database"}, "values": {"band_gap_eV": 3.34, "gap_type": "indirect", "valence_top_at": "zone-boundary point k = (0.5, 0, 0.5)", "conduction_bottom_at": "zone-boundary point k = (0.5, 0.5, 0.5)", "least_direct_gap_eV": 3.42, "least_direct_gap_at": "near k = (0.51, 0.08, 0.53)", "band_gap_with_spin_orbit_eV": 3.34}, "ground_state": {"method": "r²SCAN+rVV10", "program": "dft", "energy_above_hull_meV_per_atom": 268, "band_gap_eV": 2.63, "magnetic_order": "none"}, "notes_on_the_results": {"notes": ["Spin–orbit coupling doesn't change the gap in r²SCAN on this structure, and so is taken not to change HSE06's.", "The remaining notes are on the crystal's structure and ground state.", "Its volume ends 7% smaller than in the measured structure from which it began. The calculation leaves out thermal and zero-point expansion."]}, "run_times": {"this_property": ["HSE06 single point with band energies (70 atoms, 16 k-points, bands at 5 k-points): 22 s on 32 vCPUs (AMD EPYC).", "r²SCAN single point, 2 runs (70 atoms): 7 s (16 k-points) and 43 s (72 k-points) on 16 vCPUs.", "r²SCAN single point with band energies, 3 runs (70 atoms, 16 k-points): from 13 s (bands at 30 k-points) to 55 s (bands at 71 k-points) on 16 vCPUs, summing to 99 s.", "r²SCAN+SOC single point with band energies (70 atoms, 16 k-points, with a search for the band edges over many further k-points): 23 s on 16 vCPUs (AMD EPYC).", "Together these used 58 vCPU-minutes.", "Of these, the runs added for a study of the band edges with spin–orbit coupling (methods run: r²SCAN, r²SCAN+SOC) used 46 vCPU-minutes.", "A calculation may also rest on runs that weren't added for it."]}}